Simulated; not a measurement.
{"formula": "Ag2ZnAlF7", "space_group": "Imma", "property": "point defect", "of": {"defect": "F vacancy", "site": ["F", "4e", 0, 0.25, 0.8639]}, "method": {"name": "HSE06 supercell at one k-point, with the atoms held where r²SCAN left them after a search in PBEsol, and corrected for its size", "program": "VASP 6.6.1, with our DFT code for the band gap and the permittivities, and pydefect 0.10.1 for the correction", "known_error": "Seven anion vacancies' levels were 0.5 eV from measured ones on average."}, "notes": ["Only the nearest neighbours are listed, so longer bonds may be left out.", "The remaining notes are on the crystal's structure and ground state.", "r²SCAN puts Cu's and Ag's filled d levels too high, so such a compound's gap is typically 1 to 2 eV too narrow, and can close."], "caution": "Some of these results are doubtful; see the notes after them.", "values": {"host_band_gap_eV": 3.87, "stable_charges": [1, -1], "transition_levels": [{"charges": "+1/-1", "above_valence_band_eV": 2.91, "below_conduction_band_eV": 0.97}]}, "structure": {"cell": {"a": 7.204, "b": 10.119, "c": 7.611}, "sites": [["Ag", "4a", 0, 0, 0], ["Ag", "4c", 0.25, 0.25, 0.25], ["Zn", "4d", 0.25, 0.25, 0.75], ["Al", "4b", 0, 0, 0.5], ["F", "4e", 0, 0.25, 0.8639], ["F", "8h", 0, 0.0868, 0.2893], ["F", "16j", 0.1801, 0.1105, 0.5718]], "relaxed_in": "r²SCAN", "starting_structure": "a calculated one from the Materials Cloud three-dimensional crystals database, as copied in the data set Massive Atomic Diversity"}, "ground_state": {"method": "r²SCAN", "program": "our DFT code", "energy_above_hull_meV_per_atom": 1, "magnetic_order": "none"}, "notes_on_the_results": {"notes": ["Charges from +1 to −1 were calculated, in a supercell of 88 atoms whose images lie 10.5 Å apart. There, at one mean-value k-point, away from Γ, VASP relaxed ten defect structures with PBEsol, and then, with r²SCAN, the best at each charge that the defect held. A relaxation stops, often at its first step in the second functional, once it is predicted to gain under 4 meV more in the first or 8 meV in the second, and that gain is counted. One that runs out of steps may have up to 50 meV left. The size correction (after Kumagai and Oba) uses a static permittivity taken as 8 to 26 by axis. In our DFT code's perturbation theory with r²SCAN a polar vibration is too near zero in frequency to fix the permittivity, and that vibration is taken as real and very soft. Of two sites it is on the one that is lowest at a charge of +1, by 0.47 eV in PBEsol. Its other charges were started only there, and on another site its levels may differ.", "VASP then ran HSE06 on three of the defect's structures and on the perfect cell, with the atoms held. Those are the states that were stable in r²SCAN or might become so, and the hybrid hasn't tested any other charge. The valence-band top is the perfect cell's highest level, moved by r²SCAN's step from its k-point to the true top, and the gap of 3.9 eV is HSE06's by our DFT code.", "As the Fermi level rises through the gap, the defect's charge goes from +1 to −1. (+1/−1) lies 2.91 eV above the valence-band top and 0.97 eV below the conduction-band bottom. It takes more than one electron at once (negative U), and there the charge 0 lies 0.66 eV higher.", "Counting from the valence-band top, the study from r²SCAN's energies, in the same gap, has (+1/−1) at 2.69 eV.", "At a charge of +1, its 2 nearest Zn (at first 2.00 Å away) move about 0.3 Å outwards. At a charge of −1, one Ag atom nearby moves 1.2 Å towards the site, and then has 4 F at 2.49 to 2.57 Å, 3 Ag at 2.72 to 2.81 Å and 2 Zn at 2.82 Å, while one other Ag atom moves 1.2 Å towards the site.", "It didn't settle on every site, so a lower one may have been missed.", "HSE06 often makes so wide a gap too narrow, by a few tenths of an eV or, in the widest, by over 2 eV, so levels may lie further from one edge or both than is given, and one just inside the true gap may be missed."]}, "run_times": {"this_property": ["Our DFT code, r²SCAN single point (22 atoms, 45 k-points): 12 s on 4 vCPUs (Intel Xeon).", "Our DFT code, HSE06 single point with band energies (22 atoms, 45 k-points, bands at 1 k-point): 78 s on 16 vCPUs (Intel Xeon).", "Our DFT code, r²SCAN single point with band energies (22 atoms, 4×4×4 k-mesh, bands at 4 k-points): 20 s on 4 vCPUs (Intel Xeon).", "Our DFT code, r²SCAN DFPT Γ-point phonons, permittivity and Born charges with their ground state (22 atoms, 72 k-points, further k-points of its own for the field's response): 2.7 min on 16 vCPUs (AMD EPYC).", "pydefect, finite-size charge corrections, 11 runs: 2 to 3 s each on 4 vCPUs (AMD EPYC), summing to 25 s.", "Its runs, timed or not, include those on the perfect crystal, and the semilocal search for the defect's structures."]}}